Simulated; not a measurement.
{"formula": "ZrW2", "space_group": "Fd-3m", "property": "plasma frequency and Fermi velocity", "method": {"name": "r²SCAN", "program": "The DFT code and BoltzTraP2 26.3.1", "known_error": "In our tests on 28 metals, its plasma frequencies missed the measured ones by 13% in the median and were mostly too high, most of all in the magnets Fe and FeSn, at 1.7 and 2.6 times the measured."}, "notes": ["BoltzTraP2 interpolated the bands from 413 irreducible k-points. The sums over the Fermi surface are at 300 K, without spin–orbit coupling. The plasma frequency is Drude's, unscreened. All electrons are taken to have one mean free path λ, which isn't calculated. Correlations that make electrons heavier are left out."], "caution": "The crystal's structure or ground state is in some doubt; see the notes after the results.", "values": {"plasma_frequency_eV": 4.6, "rms_fermi_velocity_1e5_m_per_s": 6.23, "resistivity_times_mean_free_path_1e-16_ohm_m2": 15.7}, "structure": {"origin_choice": 2, "cell": {"a": 7.632}, "sites": [["Zr", "8a", 0.125, 0.125, 0.125], ["W", "16d", 0.5, 0.5, 0.5]], "relaxed_in": "r²SCAN", "starting_structure": "a measured one from the Crystallography Open Database"}, "ground_state": {"method": "r²SCAN", "program": "dft", "energy_above_hull_meV_per_atom": 0, "magnetic_order": "none"}, "notes_on_the_results": {"notes": ["The remaining notes are on the crystal's structure and ground state.", "Learned potentials relaxed some other structures of this formula and put them higher, and DFT didn't calculate them, so one may still be lower."]}, "run_times": {"this_property": ["r²SCAN single point with band energies, 6 runs (6 atoms, 432 k-points): from 3 s (bands at 35 k-points) to 16 s (bands at 320 k-points) on 4 vCPUs, summing to 52 s.", "r²SCAN single point with band energies (6 atoms, 432 k-points, bands at 413 k-points): 5 s on 16 vCPUs (AMD EPYC).", "BoltzTraP2, band interpolation and Boltzmann transport, 4 runs (6 atoms, 6 bands): from 11 s (165 irreducible k-points) to 16 s (72 irreducible k-points) on 4 vCPUs (Intel Xeon), summing to 54 s.", "Together these used 8.4 vCPU-minutes."]}}